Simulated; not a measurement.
{"formula": "C10H8N2OS2", "space_group": "P-1", "property": "effective masses", "method": {"name": "r²SCAN+rVV10 without spin–orbit coupling or phonons, as the bare bands' conductivity masses, averaged over each edge's carriers at 300 K", "program": "The DFT code and BoltzTraP2 26.3.1"}, "notes": ["A carrier's mass is the harmonic mean over directions.", "The distance to the next band is the least at one k-point, among the states within 0.1 eV of the edge.", "A density-of-states mass gives the effective density of states at 300 K, and can lie under the conductivity mass where a band isn't parabolic.", "Values are capped at 50 mₑ. A heavier mass is only rough, and the interpolation's noise can make it far too light.", "Coordinates of k are in the reciprocal axes of the conventional cell.", "The remaining notes are on the crystal's structure and ground state.", "In a crystal of molecules, the gap in r²SCAN+rVV10 was typically 35 to 45% narrower than by G₀W₀ in our tests."], "caution": "Some of these results are doubtful; see the notes after them.", "structure": {"cell": {"a": 7.273, "b": 7.203, "c": 9.667, "alpha": 107.87, "beta": 90.39, "gamma": 88.97}, "sites": [["C", "2i", 0.0016, 0.2147, 0.3976], ["C", "2i", 0.0089, 0.277, 0.5572], ["C", "2i", 0.128, 0.1695, 0.1536], ["C", "2i", 0.1403, 0.7512, 0.3592], ["C", "2i", 0.156, 0.2391, 0.3045], ["C", "2i", 0.2664, 0.1782, 0.058], ["C", "2i", 0.3257, 0.3203, 0.3572], ["C", "2i", 0.4352, 0.2583, 0.1122], ["C", "2i", 0.4621, 0.833, 0.2546], ["C", "2i", 0.4641, 0.3291, 0.2613], ["H", "2i", -0.0049, 0.1099, 0.1144], ["H", "2i", 0.2434, 0.1227, 0.9416], ["H", "2i", 0.35, 0.3742, 0.4728], ["H", "2i", 0.3815, 0.9101, 0.1933], ["H", "2i", 0.4071, 0.0946, 0.7144], ["H", "2i", 0.404, 0.6106, 0.6972], ["H", "2i", 0.4869, 0.6807, 0.1918], ["H", "2i", 0.4548, 0.7347, 0.9609], ["O", "2i", 0.1408, 0.8648, 0.6594], ["N", "2i", 0.1352, 0.4013, 0.7771], ["N", "2i", 0.1542, 0.3618, 0.6401], ["S", "2i", 0.0775, 0.6678, 0.182], ["S", "2i", 0.3477, 0.8489, 0.4225]], "relaxed_in": "r²SCAN+rVV10", "starting_structure": "a measured one from the Crystallography Open Database"}, "values": {"electron_mass_mₑ": 4.4, "electron_masses_by_direction_mₑ": {"at 16° from [10−1]": 3.0, "at 12° from [101]": 4.1, "at 13° from the normal to the ac plane": 9.0}, "electron_density_of_states_mass_mₑ": 6.0, "effective_density_of_conduction_states_at_300_K_per_cm3": 3.7e+20, "conduction_bottom_at": "near k = (0.19, 0.18, −0.18)", "distance_to_the_next_conduction_band_eV": 0.15, "hole_mass_mₑ": 26, "hole_masses_by_direction_mₑ": {"at 11° from b": 12, "at 17° from [1−1−1]": 48, "at 16° from [111]": "over 50"}, "hole_density_of_states_mass_mₑ": 17, "effective_density_of_valence_states_at_300_K_per_cm3": 1.7e+21, "valence_top_at": "zone-boundary point k = (0.5, 0.5, 0)", "distance_to_the_next_valence_band_eV": 0.0}, "ground_state": {"method": "r²SCAN+rVV10", "program": "dft", "energy_above_hull_meV_per_atom": 285, "magnetic_order": "none"}, "notes_on_the_results": {"notes": ["Holes, whose edge lies at the zone-boundary point k = (0.5, 0.5, 0): 11.8 mₑ at 11° from b, 47.8 at 17° from [1−1−1] and 100 at 16° from [111], with a harmonic mean of 26.0. Their density-of-states mass, with all bands and valleys, is 16.9 mₑ. At the edge's own wavevector, the next band lies 0.26 eV lower. Among the states within 0.1 eV of the edge, that vertical distance falls to zero.", "A check of the slopes at some points suggests that the interpolation makes the holes about 11% too heavy.", "The remaining notes are on the crystal's structure and ground state.", "Its volume ends 7% smaller than in the measured structure from which it began. The calculation leaves out thermal and zero-point expansion."], "on_the_method": {"known_error": "We have no test on crystals of molecules or on bands as narrow as its electrons' and holes', whose masses depend strongly on the functional, and whose real carriers often hop as small polarons."}}, "run_times": {"this_property": ["r²SCAN+rVV10 single point with band energies, 6 runs (46 atoms, 24 k-points): from 9 s (bands at 2 k-points) to 37 s (bands at 320 k-points) on 16 vCPUs (AMD EPYC), summing to 2.3 min.", "BoltzTraP2, band interpolation and Boltzmann transport (46 atoms, 5 bands, 447 irreducible k-points): 4 s on 4 vCPUs (AMD EPYC).", "Together these used 38 vCPU-minutes."]}}